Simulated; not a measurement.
{"formula": "ScNi2Zn2", "space_group": "C2/m", "property": "plasma frequency and Fermi velocity", "method": {"name": "r²SCAN", "program": "The DFT code and BoltzTraP2 26.3.1", "known_error": "In our tests on 28 metals, its plasma frequencies missed the measured ones by 13% in the median and were mostly too high, most of all in the magnets Fe and FeSn, at 1.7 and 2.6 times the measured."}, "notes": ["BoltzTraP2 interpolated the bands from 2186 irreducible k-points. The sums over the Fermi surface are at 300 K, without spin–orbit coupling. The plasma frequency is Drude's, unscreened. All electrons are taken to have one mean free path λ, which isn't calculated. Correlations that make electrons heavier are left out."], "structure": {"cell": {"a": 7.313, "b": 4.322, "c": 4.704, "beta": 113.38}, "sites": [["Sc", "2a", 0, 0, 0], ["Ni", "4i", 0.3906, 0, 0.2233], ["Zn", "4i", 0.2409, 0, 0.6463]], "relaxed_in": "r²SCAN", "starting_structure": "a calculated one from the Alexandria database"}, "values": {"plasma_frequency_eV": 4.15, "rms_fermi_velocity_1e5_m_per_s": 4.1, "resistivity_times_mean_free_path_1e-16_ohm_m2": 12.9, "lowest_plasma_frequency_eV": 3.87, "highest_plasma_frequency_eV": 4.45, "resistivity_times_mean_free_path_along_best_axis_1e-16_ohm_m2": 11.5, "resistivity_times_mean_free_path_along_worst_axis_1e-16_ohm_m2": 15.6}, "ground_state": {"method": "r²SCAN", "program": "dft", "energy_above_hull_meV_per_atom": 60, "magnetic_order": "none"}, "notes_on_the_results": {"notes": ["The plasma frequency is 4.45 eV at 9° from the normal to the bc plane, 4.13 at 9° from c and 3.87 along b, with a root mean square of 4.15. On their own k-mesh, these sums have 0.54 states per eV and atom at the Fermi level.", "The resistivity times λ is 11.5 × 10⁻¹⁶ Ω m² at 19° from the normal to the bc plane, 12.3 at 19° from c and 15.6 along b, with a harmonic mean of 12.9."]}, "run_times": {"this_property": ["r²SCAN single point with band energies, 3 runs (5 atoms, 648 k-points): from 16 s (bands at 300 k-points) to 19 s (bands at 320 k-points) on 4 vCPUs (AMD EPYC), summing to 53 s.", "r²SCAN single point with band energies, 2 runs (5 atoms, 648 k-points): 6 s (bands at 826 k-points) and 15 s (bands at 2,186 k-points) on 16 vCPUs (AMD EPYC).", "BoltzTraP2, band interpolation and Boltzmann transport, 3 runs (5 atoms, 3 bands): from 7 s (300 irreducible k-points) to 34 s (2,186 irreducible k-points) on 4 vCPUs (AMD EPYC), summing to 52 s.", "Together these used 13 vCPU-minutes."]}}